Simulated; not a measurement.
{"material": "amorphous Y₀.₆B₀.₄O₁.₅ on 4H-SiC", "family": "amorphous insulators on GaN and silicon carbide", "design": {"channel": "4H-SiC", "host": "Y", "guest": "B", "share": 0.4, "nitrogen": 0}, "what": "one periodic stack of amorphous Y₀.₆B₀.₄O₁.₅ and 4H-SiC(0001), with two interfaces", "formula": "Y24B16C120H24O72Si120", "method": "Quenched from the melt with the learned potential PET-MAD, and partly relaxed in r²SCAN with the channel's inner planes held. The barriers use this stack's line-up, HSE06 edges for the channel, and dielectric-dependent PBE0 edges for the vibrating glass. The channel is two mirrored halves, whose backs are capped with hydrogen and face each other across a gap.", "check_against_measurements": {"summary": "Barriers for holes were compared with 18 photoemission values from three groups, mostly of simple oxides on GaN. A change of insulator within one group's values was 0.63 eV off, against 1.03 eV for predicting no change, but among the metal oxides alone it was hardly better than predicting no change. Barriers for electrons failed the same check (1.6 eV off, no better than no change), and oxynitrides, the interface's own dipole and the other properties are unchecked.", "properties": {"barrier for holes": {"bar": "missed, with an error in a change of 0.63 eV, where 0.5 was allowed and predicting no change gives 1.03", "least_change_taken_as_resolved": "0.65 eV"}}, "failed": {"barrier for electrons": "an error in a change of 1.63 eV, against a bar of 0.50 and 1.60 for predicting no change"}}, "known_limit": "Against 12 measured cases on GaN and SiC, ten of this method's conduction edges were within about 0.8 eV, as often high as low. MgO's was about 3 eV too low, and that of an oxide of Al and Ti 1.5 eV too high. So a change in the barrier for electrons between insulators was no better than predicting none.", "caveats": ["By our own rule, a cell is partly crystallised if its cations' strongest Bragg peak is over half a perfect crystal's. Glassy ones have 0.15 to 0.4 of it, and some lie between.", "The hybrid's gaps of these glasses can miss those of real films by about 2 eV either way. Silica's is 9.9 eV against a measured 8.9 (Afanas'ev and Stesmans, 2000), and MgO's barriers on GaN are 2.3 eV for holes and 0.1 for electrons, against a measured 1.2 and 2.8 (Supardan and colleagues, 2019)."], "quench_ps": 13.8, "partly_crystallised": false, "strongest_bragg_peak_of_the_cations": 0.33, "barriers_ev": {"electrons": 1.361, "holes": 2.321}, "r2scan_gap_at_one_k_point_ev": 2.977, "largest_force_left_ev_angstrom": 0.072, "structure_from_learned_potential": {"lattice_angstrom": [[9.228, 5.328, 0.0], [-9.228, 5.328, 0.0], [0.0, 0.0, 44.464]], "sites_fractional": [["Si", 0.9988, 0.504, 0.6178], ["Si", 0.1729, 0.8401, 0.614], ["Si", 0.0024, 0.0028, 0.6173], ["Si", 0.1713, 0.3358, 0.618], ["Si", 0.3316, 0.6664, 0.6169], ["Si", 0.335, 0.1684, 0.6137], ["Si", 0.5081, 0.5096, 0.6171], ["Si", 0.669, 0.8333, 0.615], ["Si", 0.4978, 0.0052, 0.6157], ["Si", 0.6673, 0.3371, 0.6175], ["Si", 0.832, 0.6702, 0.6152], ["Si", 0.8317, 0.1652, 0.618], ["C", 0.167, 0.6688, 0.6023], ["C", 0.336, 0.004, 0.5996], ["C", 0.1672, 0.1688, 0.6024], ["C", 0.3364, 0.5025, 0.6031], ["C", 0.5005, 0.8364, 0.6036], ["C", 0.5014, 0.3384, 0.6029], ["C", 0.6686, 0.6701, 0.6001], ["C", 0.8353, 0.0017, 0.6026], ["C", 0.6674, 0.169, 0.6029], ["C", 0.8334, 0.5031, 0.6026], ["C", 0.0023, 0.8362, 0.6026], ["C", 0.001, 0.3349, 0.6043], ["Si", 0.1664, 0.6665, 0.5598], ["Si", 0.334, 0.0006, 0.5583], ["Si", 0.1662, 0.1671, 0.5598], ["Si", 0.3338, 0.5002, 0.5602], ["Si", 0.4999, 0.8338, 0.5601], ["Si", 0.5006, 0.3348, 0.56], ["Si", 0.6667, 0.6669, 0.5588], ["Si", 0.8339, 0.0005, 0.5599], ["Si", 0.6669, 0.1671, 0.5601], ["Si", 0.8333, 0.5003, 0.56], ["Si", 0.0001, 0.8338, 0.5597], ["Si", 0.0, 0.3335, 0.5608], ["C", 0.1667, 0.5, 0.5457], ["C", 0.3333, 0.8333, 0.5457], ["C", 0.1667, 1.0, 0.5457], ["C", 0.3333, 0.3333, 0.5457], ["C", 0.5, 0.6667, 0.5457], ["C", 0.5, 0.1667, 0.5457], ["C", 0.6667, 0.5, 0.5457], ["C", 0.8333, 0.8333, 0.5457], ["C", 0.6667, 1.0, 0.5457], ["C", 0.8333, 0.3333, 0.5457], ["C", 0.0, 0.6667, 0.5457], ["C", 0.0, 0.1667, 0.5457], ["Si", 0.1667, 0.5, 0.5031], ["Si", 0.3333, 0.8333, 0.5031], ["Si", 0.1667, 1.0, 0.5031], ["Si", 0.3333, 0.3333, 0.5031], ["Si", 0.5, 0.6667, 0.5031], ["Si", 0.5, 0.1667, 0.5031], ["Si", 0.6667, 0.5, 0.5031], ["Si", 0.8333, 0.8333, 0.5031], ["Si", 0.6667, 1.0, 0.5031], ["Si", 0.8333, 0.3333, 0.5031], ["Si", 0.0, 0.6667, 0.5031], ["Si", 0.0, 0.1667, 0.5031], ["C", 0.1667, 0.6667, 0.4889], ["C", 0.3333, 0.0, 0.4889], ["C", 0.1667, 0.1667, 0.4889], ["C", 0.3333, 0.5, 0.4889], ["C", 0.5, 0.8333, 0.4889], ["C", 0.5, 0.3333, 0.4889], ["C", 0.6667, 0.6667, 0.4889], ["C", 0.8333, 0.0, 0.4889], ["C", 0.6667, 0.1667, 0.4889], ["C", 0.8333, 0.5, 0.4889], ["C", 0.0, 0.8333, 0.4889], ["C", 0.0, 0.3333, 0.4889], ["Si", 0.1667, 0.6667, 0.4464], ["Si", 0.3333, 0.0, 0.4464], ["Si", 0.1667, 0.1667, 0.4464], ["Si", 0.3333, 0.5, 0.4464], ["Si", 0.5, 0.8333, 0.4464], ["Si", 0.5, 0.3333, 0.4464], ["Si", 0.6667, 0.6667, 0.4464], ["Si", 0.8333, 0.0, 0.4464], ["Si", 0.6667, 0.1667, 0.4464], ["Si", 0.8333, 0.5, 0.4464], ["Si", 0.0, 0.8333, 0.4464], ["Si", 0.0, 0.3333, 0.4464], ["C", 1.0, 0.5, 0.4324], ["C", 0.1667, 0.8333, 0.4324], ["C", 0.0, 0.0, 0.4324], ["C", 0.1667, 0.3333, 0.4324], ["C", 0.3333, 0.6667, 0.4324], ["C", 0.3333, 0.1667, 0.4324], ["C", 0.5, 0.5, 0.4324], ["C", 0.6667, 0.8333, 0.4324], ["C", 0.5, 1.0, 0.4324], ["C", 0.6667, 0.3333, 0.4324], ["C", 0.8333, 0.6667, 0.4324], ["C", 0.8333, 0.1667, 0.4324], ["Si", 1.0, 0.5, 0.3898], ["Si", 0.1667, 0.8333, 0.3898], ["Si", 0.0, 0.0, 0.3898], ["Si", 0.1667, 0.3333, 0.3898], ["Si", 0.3333, 0.6667, 0.3898], ["Si", 0.3333, 0.1667, 0.3898], ["Si", 0.5, 0.5, 0.3898], ["Si", 0.6667, 0.8333, 0.3898], ["Si", 0.5, 1.0, 0.3898], ["Si", 0.6667, 0.3333, 0.3898], ["Si", 0.8333, 0.6667, 0.3898], ["Si", 0.8333, 0.1667, 0.3898], ["C", 0.1667, 0.6667, 0.3756], ["C", 0.3333, 0.0, 0.3756], ["C", 0.1667, 0.1667, 0.3756], ["C", 0.3333, 0.5, 0.3756], ["C", 0.5, 0.8333, 0.3756], ["C", 0.5, 0.3333, 0.3756], ["C", 0.6667, 0.6667, 0.3756], ["C", 0.8333, 0.0, 0.3756], ["C", 0.6667, 0.1667, 0.3756], ["C", 0.8333, 0.5, 0.3756], ["C", 0.0, 0.8333, 0.3756], ["C", 0.0, 0.3333, 0.3756], ["H", 0.1667, 0.6667, 0.3516], ["H", 0.3333, 0.0, 0.3516], ["H", 0.1667, 0.1667, 0.3516], ["H", 0.3333, 0.5, 0.3516], ["H", 0.5, 0.8333, 0.3516], ["H", 0.5, 0.3333, 0.3516], ["H", 0.6667, 0.6667, 0.3516], ["H", 0.8333, 0.0, 0.3516], ["H", 0.6667, 0.1667, 0.3516], ["H", 0.8333, 0.5, 0.3516], ["H", 0.0, 0.8333, 0.3516], ["H", 0.0, 0.3333, 0.3516], ["Si", 0.0036, 0.5007, 0.0009], ["Si", 0.1635, 0.8324, 0.9996], ["Si", 0.0017, 0.0026, 0.0045], ["Si", 0.1668, 0.3431, 0.001], ["Si", 0.3301, 0.6663, 0.0015], ["Si", 0.3266, 0.1657, 0.9998], ["Si", 0.4974, 0.4984, 0.0003], ["Si", 0.66, 0.8292, 0.9981], ["Si", 0.4984, 0.0061, 0.9982], ["Si", 0.668, 0.3375, 0.9987], ["Si", 0.8324, 0.6743, 0.9993], ["Si", 0.8304, 0.1637, 0.9982], ["C", 0.1657, 0.6682, 0.0151], ["C", 0.33, 0.0008, 0.0133], ["C", 0.1671, 0.1741, 0.0149], ["C", 0.334, 0.503, 0.0157], ["C", 0.4978, 0.8363, 0.0125], ["C", 0.4971, 0.3305, 0.0133], ["C", 0.6643, 0.667, 0.014], ["C", 0.829, 0.9966, 0.0135], ["C", 0.6665, 0.1686, 0.0134], ["C", 0.8362, 0.5058, 0.0126], ["C", 0.9999, 0.8345, 0.0153], ["C", 0.9957, 0.3316, 0.0144], ["Si", 0.1664, 0.667, 0.057], ["Si", 0.3332, 0.0004, 0.0562], ["Si", 0.1677, 0.1689, 0.0572], ["Si", 0.3336, 0.5005, 0.0572], ["Si", 0.5, 0.8341, 0.056], ["Si", 0.4994, 0.3322, 0.0561], ["Si", 0.6664, 0.667, 0.0563], ["Si", 0.8315, 0.999, 0.0564], ["Si", 0.6666, 0.1671, 0.0559], ["Si", 0.8339, 0.5011, 0.056], ["Si", 0.9999, 0.8327, 0.0572], ["Si", 0.9987, 0.3327, 0.0567], ["C", 0.1667, 0.5, 0.0707], ["C", 0.3333, 0.8333, 0.0707], ["C", 0.1667, 1.0, 0.0707], ["C", 0.3333, 0.3333, 0.0707], ["C", 0.5, 0.6667, 0.0707], ["C", 0.5, 0.1667, 0.0707], ["C", 0.6667, 0.5, 0.0707], ["C", 0.8333, 0.8333, 0.0707], ["C", 0.6667, 1.0, 0.0707], ["C", 0.8333, 0.3333, 0.0707], ["C", 0.0, 0.6667, 0.0707], ["C", 0.0, 0.1667, 0.0707], ["Si", 0.1667, 0.5, 0.1133], ["Si", 0.3333, 0.8333, 0.1133], ["Si", 0.1667, 1.0, 0.1133], ["Si", 0.3333, 0.3333, 0.1133], ["Si", 0.5, 0.6667, 0.1133], ["Si", 0.5, 0.1667, 0.1133], ["Si", 0.6667, 0.5, 0.1133], ["Si", 0.8333, 0.8333, 0.1133], ["Si", 0.6667, 1.0, 0.1133], ["Si", 0.8333, 0.3333, 0.1133], ["Si", 0.0, 0.6667, 0.1133], ["Si", 0.0, 0.1667, 0.1133], ["C", 0.1667, 0.6667, 0.1274], ["C", 0.3333, 0.0, 0.1274], ["C", 0.1667, 0.1667, 0.1274], ["C", 0.3333, 0.5, 0.1274], ["C", 0.5, 0.8333, 0.1274], ["C", 0.5, 0.3333, 0.1274], ["C", 0.6667, 0.6667, 0.1274], ["C", 0.8333, 0.0, 0.1274], ["C", 0.6667, 0.1667, 0.1274], ["C", 0.8333, 0.5, 0.1274], ["C", 0.0, 0.8333, 0.1274], ["C", 0.0, 0.3333, 0.1274], ["Si", 0.1667, 0.6667, 0.1699], ["Si", 0.3333, 0.0, 0.1699], ["Si", 0.1667, 0.1667, 0.1699], ["Si", 0.3333, 0.5, 0.1699], ["Si", 0.5, 0.8333, 0.1699], ["Si", 0.5, 0.3333, 0.1699], ["Si", 0.6667, 0.6667, 0.1699], ["Si", 0.8333, 0.0, 0.1699], ["Si", 0.6667, 0.1667, 0.1699], ["Si", 0.8333, 0.5, 0.1699], ["Si", 0.0, 0.8333, 0.1699], ["Si", 0.0, 0.3333, 0.1699], ["C", 1.0, 0.5, 0.1839], ["C", 0.1667, 0.8333, 0.1839], ["C", 0.0, 0.0, 0.1839], ["C", 0.1667, 0.3333, 0.1839], ["C", 0.3333, 0.6667, 0.1839], ["C", 0.3333, 0.1667, 0.1839], ["C", 0.5, 0.5, 0.1839], ["C", 0.6667, 0.8333, 0.1839], ["C", 0.5, 1.0, 0.1839], ["C", 0.6667, 0.3333, 0.1839], ["C", 0.8333, 0.6667, 0.1839], ["C", 0.8333, 0.1667, 0.1839], ["Si", 1.0, 0.5, 0.2265], ["Si", 0.1667, 0.8333, 0.2265], ["Si", 0.0, 0.0, 0.2265], ["Si", 0.1667, 0.3333, 0.2265], ["Si", 0.3333, 0.6667, 0.2265], ["Si", 0.3333, 0.1667, 0.2265], ["Si", 0.5, 0.5, 0.2265], ["Si", 0.6667, 0.8333, 0.2265], ["Si", 0.5, 1.0, 0.2265], ["Si", 0.6667, 0.3333, 0.2265], ["Si", 0.8333, 0.6667, 0.2265], ["Si", 0.8333, 0.1667, 0.2265], ["C", 0.1667, 0.6667, 0.2407], ["C", 0.3333, 0.0, 0.2407], ["C", 0.1667, 0.1667, 0.2407], ["C", 0.3333, 0.5, 0.2407], ["C", 0.5, 0.8333, 0.2407], ["C", 0.5, 0.3333, 0.2407], ["C", 0.6667, 0.6667, 0.2407], ["C", 0.8333, 0.0, 0.2407], ["C", 0.6667, 0.1667, 0.2407], ["C", 0.8333, 0.5, 0.2407], ["C", 0.0, 0.8333, 0.2407], ["C", 0.0, 0.3333, 0.2407], ["H", 0.1667, 0.6667, 0.2648], ["H", 0.3333, 0.0, 0.2648], ["H", 0.1667, 0.1667, 0.2648], ["H", 0.3333, 0.5, 0.2648], ["H", 0.5, 0.8333, 0.2648], ["H", 0.5, 0.3333, 0.2648], ["H", 0.6667, 0.6667, 0.2648], ["H", 0.8333, 0.0, 0.2648], ["H", 0.6667, 0.1667, 0.2648], ["H", 0.8333, 0.5, 0.2648], ["H", 0.0, 0.8333, 0.2648], ["H", 0.0, 0.3333, 0.2648], ["O", 0.3274, 0.2529, 0.8401], ["O", 0.6101, 0.6699, 0.7809], ["O", 0.8148, 0.1432, 0.6547], ["Y", 0.4608, 0.6102, 0.9315], ["O", 0.0116, 0.5847, 0.7737], ["O", 0.0891, 0.3458, 0.7518], ["O", 0.6798, 0.3503, 0.9628], ["Y", 0.7117, 0.2317, 0.688], ["O", 0.4422, 0.1077, 0.7957], ["O", 0.7069, 0.2507, 0.8394], ["O", 0.4943, 0.0199, 0.9616], ["O", 0.6081, 0.5118, 0.7325], ["Y", 0.3765, 0.6766, 0.8318], ["O", 0.4337, 0.4344, 0.8971], ["O", 0.1557, 0.8244, 0.963], ["O", 0.683, 0.987, 0.7566], ["O", 0.8151, 0.683, 0.6521], ["O", 0.9515, 0.9353, 0.7653], ["O", 0.5467, 0.5466, 0.6533], ["Y", 0.7786, 0.7638, 0.8602], ["O", 0.0232, 0.0139, 0.9675], ["Y", 0.9219, 0.3855, 0.8687], ["B", 0.0717, 0.8925, 0.882], ["O", 0.6743, 0.8124, 0.6522], ["O", 0.0569, 0.5571, 0.8363], ["Y", 0.6935, 0.2039, 0.9321], ["B", 0.3736, 0.9684, 0.8072], ["O", 0.8473, 0.4353, 0.9068], ["O", 0.0223, 0.8475, 0.8533], ["B", 0.5684, 0.5249, 0.8858], ["B", 0.0293, 0.9283, 0.7422], ["O", 0.0028, 0.9543, 0.7118], ["Y", 0.0752, 0.4305, 0.7954], ["O", 0.1135, 0.1422, 0.9248], ["B", 0.676, 0.6751, 0.6633], ["O", 0.1807, 0.7251, 0.9075], ["Y", 0.8311, 0.9796, 0.6872], ["O", 0.0222, 0.2281, 0.8715], ["B", 0.7681, 0.2122, 0.8147], ["O", 0.6928, 0.4961, 0.7921], ["O", 0.3152, 0.0136, 0.694], ["Y", 0.9628, 0.63, 0.9333], ["Y", 0.5443, 0.3186, 0.8219], ["O", 0.307, 0.6409, 0.9644], ["Y", 0.386, 0.1103, 0.7426], ["O", 0.296, 0.6135, 0.7852], ["Y", 0.0293, 0.7752, 0.6889], ["O", 0.136, 0.8913, 0.7433], ["O", 0.33, 0.1427, 0.6506], ["Y", 0.225, 0.7253, 0.7526], ["O", 0.8476, 0.9753, 0.886], ["O", 0.9999, 0.5143, 0.6542], ["O", 0.1865, 0.3371, 0.6549], ["B", 0.5902, 0.972, 0.7353], ["O", 0.6964, 0.7039, 0.6954], ["O", 0.3616, 0.683, 0.8848], ["O", 0.1658, 0.6967, 0.7038], ["Y", 0.7646, 0.911, 0.7902], ["B", 0.3314, 0.016, 0.6629], ["B", 0.9986, 0.296, 0.7279], ["O", 0.8426, 0.7015, 0.9627], ["O", 0.0392, 0.5071, 0.9635], ["B", 0.1711, 0.5026, 0.9533], ["O", 0.6343, 0.9918, 0.7046], ["O", 0.2035, 0.0095, 0.8886], ["O", 0.8249, 0.1501, 0.9617], ["O", 0.4301, 0.9229, 0.8299], ["Y", 0.6096, 0.006, 0.8616], ["O", 0.2849, 0.1464, 0.9618], ["Y", 0.3185, 0.9554, 0.9262], ["O", 0.4659, 0.0083, 0.6531], ["B", 0.6978, 0.6278, 0.7939], ["O", 0.7991, 0.163, 0.8915], ["O", 0.6121, 0.2383, 0.7304], ["O", 0.6497, 0.8157, 0.9607], ["Y", 0.8496, 0.8917, 0.934], ["B", 0.3121, 0.3504, 0.8215], ["Y", 0.2288, 0.2407, 0.8834], ["O", 0.9695, 0.8126, 0.9047], ["O", 0.1968, 0.5145, 0.9203], ["B", 0.897, 0.1211, 0.8835], ["O", 0.0118, 0.2129, 0.7055], ["B", 0.7128, 0.6057, 0.7145], ["O", 0.8228, 0.3025, 0.7911], ["Y", 0.0264, 0.7237, 0.8125], ["O", 0.2009, 0.8729, 0.6508], ["O", 0.5143, 0.0574, 0.9], ["Y", 0.4018, 0.8169, 0.69], ["Y", 0.7858, 0.4358, 0.7517], ["O", 0.4423, 0.9191, 0.7391], ["O", 0.9151, 0.3587, 0.7192], ["O", 0.3421, 0.6104, 0.7177], ["Y", 0.4022, 0.4905, 0.7501], ["O", 0.6659, 0.3349, 0.6534], ["O", 0.3215, 0.6597, 0.6535], ["Y", 0.1945, 0.1749, 0.6884], ["O", 0.8128, 0.7317, 0.8116], ["O", 0.6246, 0.51, 0.8593], ["B", 0.2453, 0.645, 0.903], ["O", 0.3165, 0.2625, 0.7286], ["O", 0.2435, 0.8635, 0.7957], ["B", 0.1474, 0.1122, 0.951], ["O", 0.1708, 0.3758, 0.9646], ["O", 0.613, 0.8078, 0.8404], ["O", 0.8447, 0.61, 0.7152], ["O", 0.4902, 0.4943, 0.9645], ["O", 0.6517, 0.6587, 0.9018], ["O", 0.7846, 0.0954, 0.8206], ["Y", 0.1445, 0.4893, 0.6851], ["O", 0.2416, 0.4205, 0.832], ["O", 0.3873, 0.3805, 0.7954], ["O", 0.0057, 0.0051, 0.6543]]}, "structure_after_r2scan": {"lattice_angstrom": [[9.228, 5.328, 0.0], [-9.228, 5.328, 0.0], [0.0, 0.0, 44.464]], "sites_fractional": [["Si", 0.9996, 0.5054, 0.6179], ["Si", 0.1744, 0.8394, 0.6142], ["Si", 0.0007, 1.0, 0.6173], ["Si", 0.1699, 0.3331, 0.6186], ["Si", 0.3314, 0.6645, 0.6169], ["Si", 0.3348, 0.1668, 0.614], ["Si", 0.5063, 0.506, 0.6167], ["Si", 0.6682, 0.8307, 0.6151], ["Si", 0.4992, 0.0037, 0.6151], ["Si", 0.6681, 0.3348, 0.6175], ["Si", 0.83, 0.6666, 0.6142], ["Si", 0.8304, 0.1615, 0.6186], ["C", 0.1679, 0.6684, 0.6022], ["C", 0.3364, 0.0031, 0.5996], ["C", 0.1667, 0.167, 0.6027], ["C", 0.335, 0.4999, 0.6033], ["C", 0.5004, 0.8344, 0.6037], ["C", 0.5014, 0.336, 0.6029], ["C", 0.667, 0.6679, 0.5998], ["C", 0.8343, 0.9994, 0.6026], ["C", 0.6681, 0.1674, 0.6027], ["C", 0.8333, 0.501, 0.6023], ["C", 0.0022, 0.8339, 0.6027], ["C", 0.0001, 0.3339, 0.6053], ["Si", 0.1665, 0.6665, 0.5598], ["Si", 0.334, 0.0004, 0.5584], ["Si", 0.1662, 0.1669, 0.56], ["Si", 0.3334, 0.4995, 0.5604], ["Si", 0.5, 0.8334, 0.5601], ["Si", 0.5004, 0.3342, 0.56], ["Si", 0.6664, 0.6666, 0.5587], ["Si", 0.8336, 0.0, 0.56], ["Si", 0.6672, 0.1669, 0.5601], ["Si", 0.8333, 0.4997, 0.5599], ["Si", 0.0003, 0.8334, 0.5598], ["Si", 0.9998, 0.3333, 0.5611], ["C", 0.1667, 0.5, 0.5457], ["C", 0.3333, 0.8333, 0.5457], ["C", 0.1667, 1.0, 0.5457], ["C", 0.3333, 0.3333, 0.5457], ["C", 0.5, 0.6667, 0.5457], ["C", 0.5, 0.1667, 0.5457], ["C", 0.6667, 0.5, 0.5457], ["C", 0.8333, 0.8333, 0.5457], ["C", 0.6667, 1.0, 0.5457], ["C", 0.8333, 0.3333, 0.5457], ["C", 0.0, 0.6667, 0.5457], ["C", 0.0, 0.1667, 0.5457], ["Si", 0.1667, 0.5, 0.5031], ["Si", 0.3333, 0.8333, 0.5031], ["Si", 0.1667, 1.0, 0.5031], ["Si", 0.3333, 0.3333, 0.5031], ["Si", 0.5, 0.6667, 0.5031], ["Si", 0.5, 0.1667, 0.5031], ["Si", 0.6667, 0.5, 0.5031], ["Si", 0.8333, 0.8333, 0.5031], ["Si", 0.6667, 1.0, 0.5031], ["Si", 0.8333, 0.3333, 0.5031], ["Si", 0.0, 0.6667, 0.5031], ["Si", 0.0, 0.1667, 0.5031], ["C", 0.1667, 0.6667, 0.4889], ["C", 0.3333, 0.0, 0.4889], ["C", 0.1667, 0.1667, 0.4889], ["C", 0.3333, 0.5, 0.4889], ["C", 0.5, 0.8333, 0.4889], ["C", 0.5, 0.3333, 0.4889], ["C", 0.6667, 0.6667, 0.4889], ["C", 0.8333, 0.0, 0.4889], ["C", 0.6667, 0.1667, 0.4889], ["C", 0.8333, 0.5, 0.4889], ["C", 0.0, 0.8333, 0.4889], ["C", 0.0, 0.3333, 0.4889], ["Si", 0.1667, 0.6667, 0.4464], ["Si", 0.3333, 0.0, 0.4464], ["Si", 0.1667, 0.1667, 0.4464], ["Si", 0.3333, 0.5, 0.4464], ["Si", 0.5, 0.8333, 0.4464], ["Si", 0.5, 0.3333, 0.4464], ["Si", 0.6667, 0.6667, 0.4464], ["Si", 0.8333, 0.0, 0.4464], ["Si", 0.6667, 0.1667, 0.4464], ["Si", 0.8333, 0.5, 0.4464], ["Si", 0.0, 0.8333, 0.4464], ["Si", 0.0, 0.3333, 0.4464], ["C", 1.0, 0.5, 0.4324], ["C", 0.1667, 0.8333, 0.4324], ["C", 0.0, 0.0, 0.4324], ["C", 0.1667, 0.3333, 0.4324], ["C", 0.3333, 0.6667, 0.4324], ["C", 0.3333, 0.1667, 0.4324], ["C", 0.5, 0.5, 0.4324], ["C", 0.6667, 0.8333, 0.4324], ["C", 0.5, 1.0, 0.4324], ["C", 0.6667, 0.3333, 0.4324], ["C", 0.8333, 0.6667, 0.4324], ["C", 0.8333, 0.1667, 0.4324], ["Si", 1.0, 0.5, 0.3898], ["Si", 0.1667, 0.8333, 0.3898], ["Si", 0.0, 0.0, 0.3898], ["Si", 0.1667, 0.3333, 0.3898], ["Si", 0.3333, 0.6667, 0.3898], ["Si", 0.3333, 0.1667, 0.3898], ["Si", 0.5, 0.5, 0.3898], ["Si", 0.6667, 0.8333, 0.3898], ["Si", 0.5, 1.0, 0.3898], ["Si", 0.6667, 0.3333, 0.3898], ["Si", 0.8333, 0.6667, 0.3898], ["Si", 0.8333, 0.1667, 0.3898], ["C", 0.1667, 0.6667, 0.3756], ["C", 0.3333, 0.0, 0.3756], ["C", 0.1667, 0.1667, 0.3756], ["C", 0.3333, 0.5, 0.3756], ["C", 0.5, 0.8333, 0.3756], ["C", 0.5, 0.3333, 0.3756], ["C", 0.6667, 0.6667, 0.3756], ["C", 0.8333, 0.0, 0.3756], ["C", 0.6667, 0.1667, 0.3756], ["C", 0.8333, 0.5, 0.3756], ["C", 0.0, 0.8333, 0.3756], ["C", 0.0, 0.3333, 0.3756], ["H", 0.1667, 0.6667, 0.3516], ["H", 0.3333, 0.0, 0.3516], ["H", 0.1667, 0.1667, 0.3516], ["H", 0.3333, 0.5, 0.3516], ["H", 0.5, 0.8333, 0.3516], ["H", 0.5, 0.3333, 0.3516], ["H", 0.6667, 0.6667, 0.3516], ["H", 0.8333, 0.0, 0.3516], ["H", 0.6667, 0.1667, 0.3516], ["H", 0.8333, 0.5, 0.3516], ["H", 0.0, 0.8333, 0.3516], ["H", 0.0, 0.3333, 0.3516], ["Si", 0.0038, 0.4972, 0.001], ["Si", 0.163, 0.8293, 0.9994], ["Si", 0.0004, 0.9997, 0.0047], ["Si", 0.1662, 0.3384, 0.0014], ["Si", 0.3299, 0.6627, 0.001], ["Si", 0.3258, 0.1625, 0.9997], ["Si", 0.4976, 0.495, 0.0004], ["Si", 0.6601, 0.8263, 0.9978], ["Si", 0.4979, 0.0036, 0.9983], ["Si", 0.6693, 0.3352, 0.9983], ["Si", 0.8323, 0.6709, 0.9994], ["Si", 0.8302, 0.1612, 0.9985], ["C", 0.1661, 0.6656, 0.0147], ["C", 0.3294, 0.9981, 0.0132], ["C", 0.1665, 0.1708, 0.015], ["C", 0.334, 0.5001, 0.0155], ["C", 0.4975, 0.8337, 0.012], ["C", 0.4975, 0.3277, 0.013], ["C", 0.664, 0.6643, 0.0138], ["C", 0.8284, 0.9941, 0.0135], ["C", 0.6662, 0.1664, 0.0133], ["C", 0.8366, 0.5033, 0.0125], ["C", 0.9996, 0.832, 0.0152], ["C", 0.9958, 0.3288, 0.0146], ["Si", 0.1666, 0.6667, 0.0569], ["Si", 0.3329, 0.9998, 0.0561], ["Si", 0.1675, 0.1684, 0.0573], ["Si", 0.3336, 0.5001, 0.0571], ["Si", 0.4998, 0.8334, 0.0558], ["Si", 0.4993, 0.3314, 0.056], ["Si", 0.6663, 0.6666, 0.0563], ["Si", 0.8311, 0.9983, 0.0564], ["Si", 0.6665, 0.1667, 0.0558], ["Si", 0.8342, 0.5007, 0.056], ["Si", 0.9998, 0.8322, 0.0571], ["Si", 0.9986, 0.3322, 0.0567], ["C", 0.1667, 0.5, 0.0707], ["C", 0.3333, 0.8333, 0.0707], ["C", 0.1667, 1.0, 0.0707], ["C", 0.3333, 0.3333, 0.0707], ["C", 0.5, 0.6667, 0.0707], ["C", 0.5, 0.1667, 0.0707], ["C", 0.6667, 0.5, 0.0707], ["C", 0.8333, 0.8333, 0.0707], ["C", 0.6667, 1.0, 0.0707], ["C", 0.8333, 0.3333, 0.0707], ["C", 0.0, 0.6667, 0.0707], ["C", 0.0, 0.1667, 0.0707], ["Si", 0.1667, 0.5, 0.1133], ["Si", 0.3333, 0.8333, 0.1133], ["Si", 0.1667, 1.0, 0.1133], ["Si", 0.3333, 0.3333, 0.1133], ["Si", 0.5, 0.6667, 0.1133], ["Si", 0.5, 0.1667, 0.1133], ["Si", 0.6667, 0.5, 0.1133], ["Si", 0.8333, 0.8333, 0.1133], ["Si", 0.6667, 1.0, 0.1133], ["Si", 0.8333, 0.3333, 0.1133], ["Si", 0.0, 0.6667, 0.1133], ["Si", 0.0, 0.1667, 0.1133], ["C", 0.1667, 0.6667, 0.1274], ["C", 0.3333, 0.0, 0.1274], ["C", 0.1667, 0.1667, 0.1274], ["C", 0.3333, 0.5, 0.1274], ["C", 0.5, 0.8333, 0.1274], ["C", 0.5, 0.3333, 0.1274], ["C", 0.6667, 0.6667, 0.1274], ["C", 0.8333, 0.0, 0.1274], ["C", 0.6667, 0.1667, 0.1274], ["C", 0.8333, 0.5, 0.1274], ["C", 0.0, 0.8333, 0.1274], ["C", 0.0, 0.3333, 0.1274], ["Si", 0.1667, 0.6667, 0.1699], ["Si", 0.3333, 0.0, 0.1699], ["Si", 0.1667, 0.1667, 0.1699], ["Si", 0.3333, 0.5, 0.1699], ["Si", 0.5, 0.8333, 0.1699], ["Si", 0.5, 0.3333, 0.1699], ["Si", 0.6667, 0.6667, 0.1699], ["Si", 0.8333, 0.0, 0.1699], ["Si", 0.6667, 0.1667, 0.1699], ["Si", 0.8333, 0.5, 0.1699], ["Si", 0.0, 0.8333, 0.1699], ["Si", 0.0, 0.3333, 0.1699], ["C", 1.0, 0.5, 0.1839], ["C", 0.1667, 0.8333, 0.1839], ["C", 0.0, 0.0, 0.1839], ["C", 0.1667, 0.3333, 0.1839], ["C", 0.3333, 0.6667, 0.1839], ["C", 0.3333, 0.1667, 0.1839], ["C", 0.5, 0.5, 0.1839], ["C", 0.6667, 0.8333, 0.1839], ["C", 0.5, 1.0, 0.1839], ["C", 0.6667, 0.3333, 0.1839], ["C", 0.8333, 0.6667, 0.1839], ["C", 0.8333, 0.1667, 0.1839], ["Si", 1.0, 0.5, 0.2265], ["Si", 0.1667, 0.8333, 0.2265], ["Si", 0.0, 0.0, 0.2265], ["Si", 0.1667, 0.3333, 0.2265], ["Si", 0.3333, 0.6667, 0.2265], ["Si", 0.3333, 0.1667, 0.2265], ["Si", 0.5, 0.5, 0.2265], ["Si", 0.6667, 0.8333, 0.2265], ["Si", 0.5, 1.0, 0.2265], ["Si", 0.6667, 0.3333, 0.2265], ["Si", 0.8333, 0.6667, 0.2265], ["Si", 0.8333, 0.1667, 0.2265], ["C", 0.1667, 0.6667, 0.2407], ["C", 0.3333, 0.0, 0.2407], ["C", 0.1667, 0.1667, 0.2407], ["C", 0.3333, 0.5, 0.2407], ["C", 0.5, 0.8333, 0.2407], ["C", 0.5, 0.3333, 0.2407], ["C", 0.6667, 0.6667, 0.2407], ["C", 0.8333, 0.0, 0.2407], ["C", 0.6667, 0.1667, 0.2407], ["C", 0.8333, 0.5, 0.2407], ["C", 0.0, 0.8333, 0.2407], ["C", 0.0, 0.3333, 0.2407], ["H", 0.1667, 0.6667, 0.2648], ["H", 0.3333, 0.0, 0.2648], ["H", 0.1667, 0.1667, 0.2648], ["H", 0.3333, 0.5, 0.2648], ["H", 0.5, 0.8333, 0.2648], ["H", 0.5, 0.3333, 0.2648], ["H", 0.6667, 0.6667, 0.2648], ["H", 0.8333, 0.0, 0.2648], ["H", 0.6667, 0.1667, 0.2648], ["H", 0.8333, 0.5, 0.2648], ["H", 0.0, 0.8333, 0.2648], ["H", 0.0, 0.3333, 0.2648], ["O", 0.3314, 0.2376, 0.8396], ["O", 0.6047, 0.6447, 0.782], ["O", 0.8094, 0.1328, 0.6551], ["Y", 0.4583, 0.5952, 0.9312], ["O", 0.0125, 0.5674, 0.773], ["O", 0.0941, 0.3471, 0.7478], ["O", 0.6883, 0.3489, 0.9622], ["Y", 0.6949, 0.2092, 0.6871], ["O", 0.4346, 0.0833, 0.796], ["O", 0.7163, 0.2341, 0.8394], ["O", 0.4933, 0.0171, 0.9616], ["O", 0.6016, 0.4992, 0.7321], ["Y", 0.3708, 0.6645, 0.8306], ["O", 0.4318, 0.4123, 0.8977], ["O", 0.1539, 0.818, 0.9627], ["O", 0.6675, 0.9614, 0.7586], ["O", 0.8092, 0.6731, 0.6511], ["O", 0.9343, 0.9122, 0.7612], ["O", 0.5426, 0.5395, 0.6529], ["Y", 0.7762, 0.7405, 0.8598], ["O", 0.0193, 0.0098, 0.9676], ["Y", 0.9306, 0.3701, 0.8692], ["B", 0.0705, 0.8707, 0.8816], ["O", 0.6718, 0.8047, 0.6523], ["O", 0.0631, 0.5371, 0.8351], ["Y", 0.6931, 0.1935, 0.9321], ["B", 0.3799, 0.948, 0.8084], ["O", 0.8462, 0.4226, 0.9052], ["O", 0.0218, 0.825, 0.8529], ["B", 0.5654, 0.5031, 0.8859], ["B", 0.0322, 0.9122, 0.7417], ["O", 0.0126, 0.9236, 0.71], ["Y", 0.0772, 0.411, 0.794], ["O", 0.1069, 0.119, 0.9235], ["B", 0.6707, 0.6664, 0.6629], ["O", 0.1732, 0.7054, 0.9072], ["Y", 0.8282, 0.9601, 0.6886], ["O", 0.0258, 0.2056, 0.8705], ["B", 0.7751, 0.1929, 0.8147], ["O", 0.6903, 0.472, 0.7918], ["O", 0.3328, 0.0157, 0.6943], ["Y", 0.9531, 0.6113, 0.9335], ["Y", 0.5456, 0.2954, 0.8219], ["O", 0.3065, 0.6329, 0.9636], ["Y", 0.3821, 0.1029, 0.7439], ["O", 0.298, 0.5915, 0.7835], ["Y", 0.0064, 0.7334, 0.6832], ["O", 0.1505, 0.9008, 0.7499], ["O", 0.3304, 0.14, 0.6509], ["Y", 0.2278, 0.7105, 0.7522], ["O", 0.8406, 0.955, 0.8847], ["O", 0.0057, 0.5294, 0.6544], ["O", 0.1803, 0.3302, 0.6557], ["B", 0.5826, 0.9547, 0.7363], ["O", 0.696, 0.692, 0.6952], ["O", 0.3549, 0.6643, 0.8841], ["O", 0.1611, 0.6921, 0.7041], ["Y", 0.7603, 0.8878, 0.7899], ["B", 0.3365, 0.0159, 0.6631], ["B", 0.9933, 0.2784, 0.7259], ["O", 0.8423, 0.6948, 0.9626], ["O", 0.0386, 0.499, 0.9634], ["B", 0.1687, 0.4916, 0.9532], ["O", 0.631, 0.9747, 0.7059], ["O", 0.2033, 0.987, 0.8881], ["O", 0.825, 0.1474, 0.9622], ["O", 0.4462, 0.9175, 0.8315], ["Y", 0.6212, 0.9869, 0.8627], ["O", 0.2818, 0.1416, 0.9618], ["Y", 0.3183, 0.9346, 0.926], ["O", 0.4719, 0.0091, 0.6527], ["B", 0.695, 0.604, 0.794], ["O", 0.8096, 0.1517, 0.8931], ["O", 0.6119, 0.2248, 0.7312], ["O", 0.6513, 0.8106, 0.9602], ["Y", 0.8513, 0.8798, 0.9339], ["B", 0.3138, 0.3304, 0.8198], ["Y", 0.2307, 0.2186, 0.8829], ["O", 0.9654, 0.7941, 0.904], ["O", 0.1921, 0.4979, 0.92], ["B", 0.9007, 0.1035, 0.8834], ["O", 0.9958, 0.1751, 0.7078], ["B", 0.7072, 0.5893, 0.7141], ["O", 0.8261, 0.2796, 0.7903], ["Y", 0.029, 0.7031, 0.8121], ["O", 0.2055, 0.8719, 0.6514], ["O", 0.5182, 0.0339, 0.9003], ["Y", 0.3961, 0.8185, 0.6895], ["Y", 0.7874, 0.4175, 0.7511], ["O", 0.4364, 0.9094, 0.7392], ["O", 0.9097, 0.3386, 0.7159], ["O", 0.3394, 0.6078, 0.7174], ["Y", 0.3968, 0.4772, 0.7496], ["O", 0.6712, 0.3327, 0.6535], ["O", 0.3203, 0.6574, 0.6535], ["Y", 0.1874, 0.1567, 0.6885], ["O", 0.8131, 0.7088, 0.8111], ["O", 0.6222, 0.4865, 0.8595], ["B", 0.2391, 0.6266, 0.9025], ["O", 0.3111, 0.2522, 0.7277], ["O", 0.2547, 0.8264, 0.7989], ["B", 0.1441, 0.1013, 0.9509], ["O", 0.1696, 0.3662, 0.9646], ["O", 0.6097, 0.7837, 0.8401], ["O", 0.8364, 0.5874, 0.7144], ["O", 0.4914, 0.4865, 0.9645], ["O", 0.647, 0.6384, 0.9012], ["O", 0.792, 0.0763, 0.8208], ["Y", 0.1491, 0.4886, 0.6854], ["O", 0.2443, 0.4025, 0.8296], ["O", 0.382, 0.3486, 0.793], ["O", 0.0001, 0.9978, 0.6542]]}, "definitions": "The barrier for holes is the channel's valence edge less the insulator's, and that for electrons is the insulator's conduction edge less the channel's. By our own rule, the glass's valence edge passes over one filled level for every 20 anions, which in oxides usually puts it 0.2 to 0.7 eV under the highest, and with nitrogen can put it further. Its conduction edge passes over up to as many empty levels that are spread over fewer than ten atoms.", "run_times": ["r²SCAN and HSE06 on the channel's crystal (8 atoms): 8 s on 16 vCPUs (Intel Xeon).", "melt, quench and vibrations of the glass with PET-MAD, 6 runs (110 atoms): 1,364 to 1,529 s each on 4 vCPUs (Intel Xeon).", "r²SCAN relaxation of the glass in the DFT code, 6 runs (110 atoms): 277 to 984 s each on 16 vCPUs (AMD EPYC, Intel Xeon).", "levels of the glass in the DFT code, once with HSE06 and twice with dielectric-dependent PBE0, 6 runs (110 atoms): 266 to 336 s each on 16 vCPUs (AMD EPYC).", "melt and quench of the insulator on the channel with PET-MAD, 10 runs (280 atoms): 741 to 1,425 s each on 16 vCPUs (AMD EPYC).", "r²SCAN relaxation of the stack in the DFT code, 10 runs (376 atoms): 195 to 433 s each on 16 vCPUs (AMD EPYC, Intel Xeon)."]}